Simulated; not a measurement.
{"formula": "MgIrGa", "space_group": "P-6m2", "property": "Bader charges", "method": {"name": "r²SCAN, with Bader's analysis of the density", "program": "our DFT code", "known_error": "In our tests on over 100 crystals, our DFT code's and VASP's mean charges of an element differed by 0.01 e in the median, and by about 0.3 e at most, in perchlorates, where our DFT code's match a calculation with all the electrons."}, "notes": ["A Bader charge is not an oxidation state: in a salt it's usually smaller, and in an alloy it also counts how the atoms share the space.", "Our own script averages the atoms' charges, and gives any maximum of the density on a bond between two like atoms of a non-metal or metalloid to those atoms.", "Electrons between the atoms, as in an electride, count as an atom's unless the density has a maximum there.", "The values leave out spin–orbit coupling."], "values": {"mean_charges_e": {"Mg": 1.63, "Ir": -1.76, "Ga": 0.13}, "mean_basin_volumes_Å3": {"Mg": 5.5, "Ir": 26.4, "Ga": 15.7}}, "structure": {"cell": {"a": 4.26, "c": 3.027}, "sites": [["Mg", "1a", 0, 0, 0], ["Ir", "1d", "1/3", "2/3", 0.5], ["Ga", "1f", "2/3", "1/3", 0.5]], "relaxed_in": "r²SCAN", "starting_structure": "a calculated one from the Alexandria database"}, "ground_state": {"method": "r²SCAN", "program": "our DFT code", "energy_above_hull_meV_per_atom": 49, "magnetic_order": "none"}, "notes_on_the_results": {"notes": ["The remaining notes are on the crystal's structure and ground state.", "Another structure of this formula, one from Alexandria in space group I2_12_12_1, lies 18 meV per atom below the crystal."]}, "run_times": {"this_property": ["Our DFT code, r²SCAN single point with Bader charges (3 atoms, 5,632 k-points): 23 s on 4 vCPUs (Intel Xeon)."]}}